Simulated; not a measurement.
{"formula": "SrNi4Sn6", "space_group": "I-42m", "property": "Bader charges", "method": {"name": "r²SCAN, with Bader's analysis of the density", "program": "our DFT code", "known_error": "In our tests on over 100 crystals, our DFT code's and VASP's mean charges of an element differed by 0.01 e in the median, and by about 0.3 e at most, in perchlorates, where our DFT code's match a calculation with all the electrons."}, "notes": ["Sites are numbered by element in the order of the structure's list, and are given only where an element's atoms differ by 0.05 e or more.", "A Bader charge is not an oxidation state: in a salt it's usually smaller, and in an alloy it also counts how the atoms share the space.", "Our own script averages the atoms' charges, and gives any maximum of the density on a bond between two like atoms of a non-metal or metalloid to those atoms.", "Electrons between the atoms, as in an electride, count as an atom's unless the density has a maximum there.", "The values leave out spin–orbit coupling."], "values": {"mean_charges_e": {"Sr": 1.31, "Ni": -0.38, "Sn": 0.03}, "charges_of_unlike_sites_e": {"Sn1": -0.07, "Sn2": 0.08}, "mean_basin_volumes_Å3": {"Sr": 18.2, "Ni": 14.4, "Sn": 23.9}}, "structure": {"cell": {"a": 6.819, "c": 9.433}, "sites": [["Sr", "2a", 0, 0, 0], ["Ni", "8i", 0.161, 0.161, 0.416], ["Sn", "4c", 0, 0.5, 0], ["Sn", "8i", 0.1886, 0.1886, 0.699]], "relaxed_in": "r²SCAN", "starting_structure": "a calculated one from the Open Quantum Materials Database"}, "ground_state": {"method": "r²SCAN", "program": "our DFT code", "energy_above_hull_meV_per_atom": 95, "magnetic_order": "none"}, "run_times": {"this_property": ["Our DFT code, r²SCAN single point with Bader charges (11 atoms, 432 k-points): 61 s on 4 vCPUs (Intel Xeon)."]}}